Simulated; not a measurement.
{"formula": "Cs2NaSmI6", "space_group": "Fm-3m", "property": "orbital make-up of the electronic states", "method": {"name": "r²SCAN+rVV10, with Löwdin's projections of the states", "program": "our DFT code", "known_error": "In our tests on 61 crystals, our DFT code and VASP agreed within 0.05 eV on a centre and 1 point on a share nine times in ten, but another choice of orbitals often changes a share by 10 to 60% of itself, and typically moves a centre by 0.1 eV, or by 0.3 for an early metal's d and 0.7 for a metal's p."}, "notes": ["Our DFT code projects the states on free atoms' orbitals, made orthogonal by Löwdin's method, and our own script averages over energy, so counts and shares are approximate.", "A shell's centre is the mean energy of the middle 80% of its filled states, over all its element's atoms, and its marks are the means around their 10% and 90% points. Its count includes its share of the bonds, so a formally empty shell has one too.", "Energies are from the valence-band top, and states are counted down to −17 eV. A shell may have gaps between its marks, so its centre is a mean and needn't be a level. Weight in a distant band can pull a mark far out, and the centre too.", "The shares of the highest filled and the lowest empty state are means over any states that are degenerate with them. Those within 0.3 eV can differ, since a flatter band nearby can outweigh that state.", "The rest of the states lies in shells that aren't named, such as most elements' outer s, or in no orbital, as between the atoms. Most metals' empty p shells aren't projected on, so their neighbours' counts and shares take in part of that weight.", "The empty d shell of Cs isn't projected on, so the other atoms' shares take in part of that weight.", "The d shell of Sm is wide enough to take in part of the neighbours' states, so its weight in the filled states can be too high.", "These states are calculated without spin–orbit coupling, which would split Cs 5p and I 5p.", "The remaining notes are on the crystal's structure and ground state.", "Sm is calculated as trivalent, with its 4f electrons held in the core, so their moment and levels are left out. Its PAW file is pslibrary's, regenerated with an added f projector that was set by agreement with VASP.", "Sm's empty 4f level may really lie below the conduction band, and narrow the gap.", "The gap in r²SCAN+rVV10 is usually too narrow, unless a real 4f level lies inside it.", "With spin–orbit coupling a gap in r²SCAN+rVV10 is usually too narrow, so it needn't be nearer the real one than the gap without.", "The ground state's values with spin–orbit coupling are our DFT code's without it, plus the changes that VASP finds in r²SCAN, since our DFT code can't add it with our PAW files that hold 4f electrons in the core."], "caution": "The crystal's structure or ground state is in some doubt; see the notes after the results.", "values": {"filled_shells": {"Cs 5p": {"electrons_per_atom": 6.0, "centre_eV": -7.51, "lower_mark_eV": -7.5, "upper_mark_eV": -7.5}, "Sm 5d": {"electrons_per_atom": 1.9, "centre_eV": null, "lower_mark_eV": null, "upper_mark_eV": -1.1}, "I 5p": {"electrons_per_atom": 5.5, "centre_eV": -1.17, "lower_mark_eV": -2.2, "upper_mark_eV": -0.3}}, "shares_within_0.3_eV_of_the_valence_band_top_percent": {"I 5p": 99, "the rest": 1}, "shares_within_0.3_eV_of_the_conduction_band_bottom_percent": {"Sm 5d": 80, "I 5p": 10, "the rest": 10}, "shares_of_the_highest_filled_state_percent": {"I 5p": 100}, "shares_of_the_lowest_empty_state_percent": {"Sm 5d": 78, "I 5p": 10, "the rest": 12}}, "structure": {"cell": {"a": 12.198}, "sites": [["Cs", "8c", 0.25, 0.25, 0.25], ["Na", "4a", 0, 0, 0], ["Sm", "4b", 0.5, 0.5, 0.5], ["I", "24e", 0.2507, 0, 0]], "relaxed_in": "r²SCAN+rVV10", "starting_structure": "a calculated one from the Open Quantum Materials Database"}, "ground_state": {"method": "r²SCAN+rVV10", "program": "our DFT code", "energy_above_hull_meV_per_atom": 15, "magnetic_order_without_4f_moments": "none"}, "notes_on_the_results": {"notes": ["Part of Sm 5d lies far down, among the s bands, which pull its lower mark down to −9.8 eV, and can pull its centre too, which comes out at −2.39 eV, so neither is given as a value.", "The highest energy at which Cs 5p holds most of the states is −7.48 eV, and the next band begins 4.30 eV above that.", "The remaining notes are on the crystal's structure and ground state.", "The ground state's band edges weren't searched for again with spin–orbit coupling, so its gap with that may be too wide."]}, "run_times": {"this_property": ["Our DFT code, r²SCAN+rVV10 single point with density of states (10 atoms, 4×4×4 k-mesh, 8×8×8 k-mesh for the density of states): 26 s on 16 vCPUs (Intel Xeon)."]}}